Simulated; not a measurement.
{"formula": "Ti3MoZn2", "space_group": "P4/mmm", "property": "optical response and colour of a metal", "method": {"name": "r²SCAN", "program": "dft", "known_error": "In our tests on 21 metals, its reflectance near 633 nm missed the measured one by 4 percentage points in the median, but by 19 to 28 in copper, TiN and AuAl₂, and in an earlier test by 38 in VN."}, "notes": ["The spectrum is that of independent particles, without local fields or spin–orbit coupling. The free electrons' damping isn't calculated, but taken as 0.1 eV. The transitions between bands are smeared by 0.1 eV, and their lifetimes, which would smooth peaks and dips, are left out.", "A reflectance is a flat surface's at normal incidence, and the colour is that of its mirror reflection in daylight. They and ε are means over polarisations. The film is free-standing and has that mean ε, and the sunlight is AM1.5G. The sphere is far smaller than the wavelength, and a value for a range is a mean over photon energy.", "These are the figures of the magnetic order that is given, and can change much with that order. The plasma energy and colour can be far off if the moments are false. Its magnetic order, with its orbitals, has less symmetry than the structure, and so adds to any difference between polarisations. Domains, or warmth, would average that part out.", "The lowest plasmon is taken as the first energy at which ε₁ rises through zero with an ε₂ under 2, or under 5 if that zero is sharp. The strongest peak of energy loss can lie far higher. Over 8 eV ε₁ often grazes zero, so the plasmon can be many eV wide, and another zero could have counted. Its energy hasn't been tested against measurement.", "The remaining notes are on the crystal's structure and ground state.", "r²SCAN can give a metal moments that are too large, or that the real one lacks, and can choose the wrong order."], "caution": "The crystal's structure or ground state is in some doubt; see the notes after the results.", "values": {"unscreened_plasma_energy_of_free_electrons_eV": 3.48, "least_unscreened_plasma_energy_over_polarisations_eV": 2.48, "polarisation_of_plasmon_and_onset": "across c", "lowest_plasmon_eV": 15.24, "interband_onset_eV": null, "reflectance_percent": {"450 nm": 53, "550 nm": 55, "633 nm": 53, "650 nm": 53}, "permittivity_at_633_nm": {"ε1": 6.0, "ε2": 23}, "interband_ε2": {"0.5 eV": 56, "0.75 eV": 34, "1 eV": 26, "1.25 eV": 23, "1.5 eV": 25, "2 eV": 23, "3 eV": 15, "5 eV": 8.4}, "colour_CIELAB": {"L*": 79, "a*": -3, "b*": 1, "C*": 3}, "sunlight_absorbed_by_an_opaque_piece_percent": 44, "daylight_through_a_10_nm_film_percent": 18, "width_of_hyperbolic_range_eV": 0.0, "absorption_of_a_small_sphere_in_water_um2_per_um3": {"400 to 700 nm": 13, "700 to 1350 nm": 5.1}, "mean_interband_ε2_from_800_to_2500_nm": 30}, "structure": {"cell": {"a": 3.194, "c": 9.179}, "sites": [["Ti", "1a", 0, 0, 0], ["Ti", "2g", 0, 0, 0.3404], ["Mo", "1d", 0.5, 0.5, 0.5], ["Zn", "2h", 0.5, 0.5, 0.1704]], "relaxed_in": "r²SCAN", "starting_structure": "a calculated one from the Alexandria database"}, "ground_state": {"method": "r²SCAN", "program": "dft", "energy_above_hull_meV_per_atom": 12, "magnetic_order": "antiferromagnetic"}, "notes_on_the_results": {"notes": ["The free electrons' plasma energy is 3.48 eV (3.9 across c and 2.5 along c). The plasmon is given for light polarised across c, where the crystal conducts best. That polarisation's ε₁ first rises through zero at 1.06 eV, but with an ε₂ of 26 that is too damped to count as a plasmon. The lowest zero that is sharp, or has little loss, is the plasmon at 15.24 eV.", "For light polarised across c, the ε₂ of the transitions between bands is already over 1 at 0.3 eV, the lowest energy that is looked at, so no onset is given. A clear window, in which it stays under 1 just above the plasmon, is looked for only where the plasmon lies under 5 eV.", "The absorption of a small sphere of it in water has no strong, clear peak between 0.5 and 5 eV, but rises to 63 μm² per μm³ by 5 eV. The sphere's plasmon needs ε₁ near −3.5 and a small ε₂.", "From 2.89 eV to 3.29 eV, ε₁ is negative for one polarisation and positive for another, and that is the widest of several such stretches. But to count as hyperbolic it has to be larger in size than ε₂ in both, and no such range is 0.05 eV wide. Within that stretch it comes nearest at 3.13 eV, where ε is −0.98 + 14i across c and 1.8 + 16i along c.", "The remaining notes are on the crystal's structure and ground state.", "Another structure of this formula, one built by analogy with a form of Hf₃MoZn₂, in space group Cmmm, lies 10 meV per atom below the crystal.", "In its magnetic order, a distortion strains the crystal by up to 0.6%, which is averaged out in the structure that is given."]}, "run_times": {"this_property": ["r²SCAN single point with independent-particle optics (12 atoms, 486 k-points, 173 bands, k·p interpolation between the k-points, spin-polarised): 2.0 min on 16 vCPUs (AMD EPYC)."]}}